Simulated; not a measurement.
{"formula": "Hf3Mn2Al6", "space_group": "Pmmn", "property": "relaxed structure and formation energy", "method": {"name": "r²SCAN", "program": "dft", "known_error": "On magnetic metals in our tests, it missed measured formation enthalpies by 0.08 eV per atom and volumes by 2% on average. Its competing phases and elements may have used any of our builds. Put on one zero, their energies agreed within 0.13 meV per atom in nine of ten, but about one magnetic run in fifty ended in another state."}, "notes": ["A learned potential took the relaxation's first steps, and DFT finished it. No distortion of lower symmetry was looked for, except any that an order of spins or orbitals brings, so the crystal may be unstable against one.", "The values with spin–orbit coupling rest on a further run, with no atom moved and the spins started along c. All the others leave it out.", "The hull is built from a list of measured and predicted phases of these elements, in the same method. Most of those were relaxed by a learned potential and then loosely by DFT, which in a few left the potential's cell as it was.", "In our tests the cohesive energies of 22 transition metals missed by 0.4 eV per atom on average, and a compound carries its elements' errors in proportion.", "The states at the Fermi level are averaged over about 0.1 eV.", "A label such as Hf1 counts that element's sites, in the structure's order.", "The formation energy is relative to hcp Hf, antiferromagnetic δ-Mn (lower in r²SCAN than its usual form) and fcc Al.", "Our list of phases has no other structure of this formula, so none was compared.", "r²SCAN can give a metal moments that are too large, or that the real one lacks, and can choose the wrong order."], "structure": {"origin_choice": 2, "cell": {"a": 5.387, "b": 8.787, "c": 7.77}, "sites": [["Hf", "2a", 0.25, 0.25, 0.2198], ["Hf", "4e", 0.25, 0.5338, 0.6507], ["Mn", "4c", 0, 0, 0], ["Al", "2a", 0.25, 0.25, 0.8614], ["Al", "2b", 0.25, 0.75, 0.9441], ["Al", "4e", 0.25, 0.5668, 0.2635], ["Al", "4f", 0.0105, 0.25, 0.5436]], "relaxed_in": "r²SCAN", "before_relaxation": {"source": "a guess, made by putting other elements into another crystal's structure, and relaxing or resizing it with learned potentials", "space_group": "Pmmn", "origin_choice": 2, "cell": {"a": 5.373, "b": 8.763, "c": 7.749}, "sites": [["Hf", "2a", 0.25, 0.25, 0.2213], ["Hf", "4e", 0.25, 0.5353, 0.6514], ["Mn", "4c", 0, 0, 0], ["Al", "2a", 0.25, 0.25, 0.8634], ["Al", "2b", 0.25, 0.75, 0.9455], ["Al", "4e", 0.25, 0.5678, 0.2622], ["Al", "4f", 0.0116, 0.25, 0.5463]]}}, "values": {"formation_energy_eV_per_atom": -0.406, "energy_above_hull_meV_per_atom": 60, "cohesive_energy_eV_per_atom": 4.69, "band_gap_eV": 0.0, "states_at_fermi_level_per_eV_per_atom": 0.42, "unenhanced_sommerfeld_coefficient_mJ_per_K2_per_mol_of_atoms": 1.0, "density_g_per_cm3": 7.29, "volume_Å3_per_atom": 16.72, "magnetic_order": "antiferromagnetic", "kind_of_order_is_decided_in_this_method": true, "net_moment_μB_per_formula_unit": 0.0, "formation_energy_with_spin_orbit_eV_per_atom": -0.407, "band_gap_with_spin_orbit_eV": 0.0, "states_at_fermi_level_with_spin_orbit_per_eV_per_atom": 0.43, "dimensions_of_bonding": 3, "is_polar": false, "nearest_neighbours_Å": {"Mn–Al": 2.52, "Al–Al": 2.58, "Hf–Al": 2.79}, "neighbours": {"Hf1": "7 Al at 2.79 to 2.98 Å, 4 Mn at 3.09 Å and 4 Hf at 3.45 Å", "Hf2": "9 Al at 2.80 to 3.02 Å, 2 Mn at 3.04 Å and 4 Hf (2 at 3.45 and 2 at 3.62 Å)", "Mn": "6 Al (2 at 2.52, 2 at 2.61 and 2 at 2.79 Å), 2 Mn at 2.69 Å and 4 Hf (2 at 3.04 and 2 at 3.09 Å) [icosahedron]", "Al1": "3 Hf (1 at 2.79 and 2 at 2.98 Å), 8 Al (2 at 2.79, 2 at 3.09 and 4 at 3.28 Å) and 4 Mn at 2.79 Å", "Al2": "4 Mn at 2.61 Å, 4 Al (2 at 2.96 and 2 at 3.09 Å) and 4 Hf (2 at 2.97 and 2 at 2.98 Å) [distorted icosahedron]", "Al3": "2 Mn at 2.52 Å, 6 Al (2 at 2.61 and 4 at 2.96 to 3.28 Å) and 4 Hf (1 at 2.80, 2 at 2.91 and 1 at 3.02 Å)", "Al4": "5 Al at 2.58 to 2.81 Å and 5 Hf (2 at 2.80, 1 at 2.83 and 2 at 2.93 Å)"}, "lowest_mixture_of_other_formulas": [{"formula": "Hf2MnAl3", "space_group": "P6_3/mmc", "share_of_atoms": 0.545, "formation_energy_eV_per_atom": -0.489, "structure_is_from": "Alexandria"}, {"formula": "HfAl2", "space_group": "P6_3/mmc", "share_of_atoms": 0.273, "formation_energy_eV_per_atom": -0.512, "structure_is_from": "the Materials Project"}, {"formula": "MnAl", "space_group": "P4/mmm", "share_of_atoms": 0.182, "formation_energy_eV_per_atom": -0.324, "structure_is_from": "the Materials Project"}], "energy_above_that_mixture_meV_per_atom": 60}, "notes_on_the_results": {"notes": ["The relaxed crystal is itself among the listed phases, one built by analogy with a form of Hf₃Mn₂Ga₆."]}, "run_times": {"relaxation_and_ground_state": ["The learned potential PET-OMat, first guess at the structure, which DFT may not use (22 atoms): 13 s on 4 vCPUs (AMD EPYC).", "r²SCAN single point (22 atoms, 24 k-points, spin-polarised): 32 s on 4 vCPUs (Intel Xeon).", "r²SCAN single point, 28 runs: from 24 s (22 atoms, 144 k-points, light settings) to 3.1 min (44 atoms, 144 k-points, spin-polarised) on 16 vCPUs (Intel Xeon), summing to 35 min.", "r²SCAN relaxation, 5 runs (spin-polarised): from 46 s (44 atoms, 60 k-points, 4 steps) to 3.4 min (44 atoms, 75 k-points, 6 steps) on 16 vCPUs, summing to 7.5 min.", "r²SCAN single point with band energies (44 atoms, 144 k-points, bands at 90 k-points, spin-polarised): 3.7 min on 16 vCPUs (Intel Xeon).", "r²SCAN single point with density of states (44 atoms, 30 k-points, 240-point k-mesh for the density of states, spin-polarised): 86 s on 16 vCPUs (Intel Xeon).", "r²SCAN+SOC single point with density of states (44 atoms, 30 k-points, 240-point k-mesh for the density of states): 8.9 min on 16 vCPUs (Intel Xeon).", "Together these used 15 vCPU-hours."]}}